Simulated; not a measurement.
{"material": "amorphous SiO₂/largely crystalline HfO₂ with an oxide layer of Ho", "family": "dipole layers between amorphous silica and largely crystalline hafnia", "design": {"dopant": "Ho", "codopant": null, "share": 50}, "added_cations_1e14_per_cm2": {"Ho": 7.26}, "method": "Learned potentials made this structure. NEP89 quenched the two films, and PET-MAD relaxed them, and then, with every mass set to 25 u, melted the middle of the stack at 5000 K, held it at 3200 K for 4.5 ps, cooled it to 1400 K in 9 ps and then to 100 K, and relaxed it. r²SCAN in our DFT code at 500 eV (PAW, Γ point, dipole correction) then relaxed it for up to 12 steps, towards 0.12 eV/Å. Atoms tagged 0 stayed where the potentials put them, and those tagged 2 moved as one body. The undoped stacks' and crystalline oxides' values were calculated beforehand in our DFT code, with the same PAW files. A threshold shift is the vacuum step of a blank, which is the same stack with a layer of HfO₂, less this stack's. The learned potential is poor for open 4f shells, so it melted Y in place of Ho, and only the DFT relaxation tells the two apart. There Ho is trivalent, with its 4f electrons held in the core, so their levels are left out of the gap.", "check_against_measurements": "This method missed its check: for six elements, differences between mean shifts were 0.32 V off, where 0.25 was allowed and predicting no change gives 0.44. That supports a large change's direction, and not its size. The other quantities are unchecked. No measured shift was compared for Ho.", "limits": "There is no silicon channel, gate metal or fixed charge, and the layer was put at the interface by hand. The potentials have no explicit long-range electrostatics. PET-MAD's energies favour large dipoles more than r²SCAN's do, so it probably exaggerates differences between layers. The slab's free faces can set its gap. The melt's height is fixed by an assumed volume for each oxide, which the added thickness mostly repeats.", "note": "This is one small glass. Its step scatters from glass to glass by 0.6 to 1.2 V, depending on the layer, so only the mean of many is a prediction. A state's shares are as our DFT code divides it among the atoms, and another division would give other shares.", "caution": "Some of these results are doubtful; see the notes after them.", "zero_of_the_shifts": "The blank only adds HfO₂ to HfO₂, which should shift nothing, yet its vacuum step lies 0.26 ± 0.05 V from that of the stack with no layer, for an unknown cause. So the zero of these shifts is unsure by about that much, and those from the blank were mostly more negative than the measured ones.", "threshold_shift_of_all_cells_V": {"mean": -0.288, "standard_error": 0.065, "cells": 128, "mean_from_the_stack_with_no_layer": -0.023}, "r2SCAN": {"vacuum_step_hafnia_less_silica_eV": -2.365, "slab_gap_eV": 3.298, "highest_filled_state_shares": {"Si": 0.02, "O": 0.95, "Hf": 0.0, "Ho": 0.02}, "lowest_empty_state_shares": {"Si": 0.0, "O": 0.41, "Hf": 0.58, "Ho": 0.0}, "threshold_shift_V": 0.283, "largest_force_left_eV_per_angstrom": 0.106, "dopants": {"Ho": {"effective_coordination_number": 4.99, "oxygen_bond_angstrom": 2.239, "share_of_its_oxygens_on_Si": 0.57, "share_of_its_oxygens_on_Hf": 0.47}}, "Si_O_Si_bridges": 37, "oxygens_on_one_Si": 22, "O_O_bonds": 0}, "structure_from_the_learned_potentials": {"cell_angstrom": [10.5, 10.5, 29.0], "elements": "Si Si Si O O Si O Si O O O O O Si O Si O Si O O O Si O O Si O O O O O Si Si Si O Si Si O Si O O O O Si O Si O O O O O Si Si O O O Si Si O O O Si O O Si O O O O O O O O Hf O O O Hf O O O O O O O O O O O Hf Hf O O O O Hf O Hf Hf Hf Hf Hf O O O O Hf O Hf O Hf Hf O O O O Hf O O Hf O Hf Hf Hf O O Hf Hf O Hf Hf O O O O Hf O O O O O O O O O Ho O O Ho Ho O Ho O O O O O O Ho O Ho O Ho O Ho", "tags": "10000010011110101010001000001111110011000001101000111111111011110110100012221221221222211111122111212121121212221121112221122111221221211122122111111111111111111111", "positions_angstrom": [[4.149, 6.697, 11.831], [4.351, 6.326, 8.771], [2.448, 8.462, 7.922], [2.838, 4.144, 6.082], [7.627, 9.33, 5.224], [5.653, 1.527, 7.671], [5.339, 9.168, 10.131], [7.677, 0.293, 5.918], [6.146, 0.677, 6.352], [1.814, 3.576, 13.298], [10.159, 8.694, 12.783], [3.833, 6.41, 10.278], [3.568, 8.092, 12.391], [7.079, 5.138, 6.024], [7.736, 9.278, 11.843], [1.261, 4.443, 6.332], [2.251, 4.129, 10.552], [0.442, 7.311, 6.273], [8.433, 6.812, 12.335], [1.574, 8.473, 6.538], [0.241, 3.421, 5.53], [9.214, 2.897, 5.847], [9.034, 2.435, 12.17], [8.537, 1.519, 5.188], [8.112, 7.9, 5.854], [5.745, 7.101, 8.612], [7.882, 7.853, 7.475], [10.353, 6.924, 7.723], [10.424, 3.251, 10.104], [9.365, 0.285, 14.398], [0.163, 7.302, 9.303], [8.942, 8.265, 11.76], [7.204, 6.077, 11.572], [0.451, 5.886, 10.016], [7.291, 6.694, 8.464], [4.309, 4.074, 6.76], [5.009, 0.942, 8.983], [10.124, 9.391, 14.316], [3.362, 9.729, 8.27], [4.557, 2.524, 7.073], [8.149, 4.062, 5.463], [8.451, 0.153, 7.336], [8.473, 1.536, 8.205], [9.644, 8.118, 10.271], [4.241, 10.177, 9.574], [7.405, 5.312, 7.616], [1.444, 8.321, 9.234], [3.285, 7.091, 7.836], [7.002, 2.208, 8.274], [9.685, 7.836, 5.42], [6.528, 9.806, 16.533], [9.9, 1.918, 10.883], [7.655, 6.281, 9.994], [3.611, 5.339, 12.568], [0.531, 1.009, 11.649], [1.845, 6.744, 16.799], [4.521, 1.742, 13.137], [9.053, 1.188, 9.689], [3.889, 2.723, 12.012], [4.376, 4.826, 8.195], [2.825, 3.952, 12.073], [5.803, 6.918, 11.985], [1.241, 9.684, 14.294], [0.937, 4.386, 9.606], [0.984, 4.418, 7.951], [3.338, 0.078, 10.83], [5.993, 1.25, 12.668], [9.368, 2.627, 7.445], [2.733, 6.301, 18.173], [7.318, 6.586, 5.29], [1.026, 5.926, 5.694], [5.529, 4.662, 5.835], [1.188, 6.416, 19.768], [3.808, 6.403, 21.99], [6.296, 1.156, 23.749], [3.809, 9.902, 21.991], [6.682, 2.839, 19.702], [6.338, 6.403, 21.792], [1.091, 6.399, 21.813], [2.476, 8.162, 19.836], [6.295, 4.654, 23.746], [3.496, 1.149, 23.81], [5.154, 1.014, 20.105], [8.736, 8.15, 23.812], [1.05, 4.649, 23.769], [6.296, 8.159, 23.742], [9.065, 2.896, 21.998], [0.47, 7.054, 17.722], [6.598, 9.759, 19.694], [5.717, 2.521, 16.299], [5.18, 8.306, 20.104], [10.44, 4.768, 20.127], [7.648, 2.301, 17.406], [6.338, 9.91, 21.788], [2.347, 6.4, 23.392], [1.641, 5.511, 15.85], [8.694, 3.988, 16.852], [9.2, 1.055, 18.297], [10.183, 1.148, 22.292], [9.189, 8.123, 17.422], [7.588, 9.901, 23.377], [9.684, 8.384, 15.532], [1.092, 9.901, 21.812], [2.828, 10.02, 18.156], [10.166, 2.853, 18.016], [2.347, 2.898, 23.392], [3.962, 1.512, 16.612], [10.18, 4.647, 22.295], [7.843, 8.249, 19.197], [7.588, 6.4, 23.379], [2.347, 9.9, 23.393], [9.065, 9.898, 21.996], [10.493, 8.113, 20.208], [7.987, 9.965, 17.303], [6.34, 2.899, 21.79], [1.1, 3.059, 19.644], [2.446, 4.706, 20.018], [5.234, 2.857, 18.323], [7.588, 2.897, 23.378], [3.496, 8.15, 23.809], [4.927, 4.652, 22.273], [3.729, 1.311, 18.631], [3.97, 4.648, 18.594], [1.092, 2.894, 21.81], [3.811, 2.901, 21.994], [3.896, 8.185, 18.438], [1.218, 9.856, 19.683], [2.232, 1.235, 19.938], [4.926, 8.154, 22.271], [4.928, 1.152, 22.272], [9.312, 3.356, 15.106], [1.051, 8.151, 23.77], [8.734, 4.647, 23.81], [6.93, 4.135, 15.677], [10.181, 8.15, 22.294], [5.308, 4.59, 20.145], [7.72, 1.016, 19.692], [10.392, 9.867, 18.102], [1.052, 1.152, 23.769], [8.738, 1.146, 23.811], [5.282, 6.518, 18.12], [9.066, 6.4, 22.0], [3.494, 4.652, 23.807], [4.441, 4.51, 16.539], [2.691, 10.446, 15.672], [2.795, 8.036, 16.464], [4.825, 2.767, 14.418], [0.115, 2.006, 13.871], [6.112, 6.165, 16.122], [1.53, 1.747, 15.517], [1.928, 9.752, 12.109], [6.252, 0.631, 15.682], [8.202, 6.211, 17.127], [3.617, 0.438, 13.582], [7.79, 4.318, 19.095], [6.976, 4.606, 12.119], [2.612, 3.079, 18.191], [7.375, 2.982, 13.343], [5.471, 9.755, 17.899], [5.648, 9.48, 12.143], [10.305, 1.15, 20.068], [6.947, 6.268, 19.616], [6.35, 8.361, 15.848], [2.658, 3.586, 15.455]]}, "structure_after_r2SCAN": {"cell_angstrom": [10.5, 10.5, 29.0], "elements": "Si Si Si O O Si O Si O O O O O Si O Si O Si O O O Si O O Si O O O O O Si Si Si O Si Si O Si O O O O Si O Si O O O O O Si Si O O O Si Si O O O Si O O Si O O O O O O O O Hf O O O Hf O O O O O O O O O O O Hf Hf O O O O Hf O Hf Hf Hf Hf Hf O O O O Hf O Hf O Hf Hf O O O O Hf O O Hf O Hf Hf Hf O O Hf Hf O Hf Hf O O O O Hf O O O O O O O O O Ho O O Ho Ho O Ho O O O O O O Ho O Ho O Ho O Ho", "tags": "10000010011110101010001000001111110011000001101000111111111011110110100012221221221222211111122111212121121212221121112221122111221221211122122111111111111111111111", "positions_angstrom": [[4.205, 6.663, 11.829], [4.351, 6.326, 8.771], [2.448, 8.462, 7.922], [2.838, 4.144, 6.082], [7.627, 9.33, 5.224], [5.653, 1.527, 7.671], [5.354, 9.129, 10.139], [7.677, 0.293, 5.918], [6.146, 0.677, 6.352], [1.96, 3.447, 13.053], [10.192, 8.673, 12.64], [3.852, 6.442, 10.278], [3.607, 8.048, 12.388], [7.079, 5.138, 6.024], [7.726, 9.221, 11.84], [1.261, 4.443, 6.332], [2.349, 4.174, 10.395], [0.442, 7.311, 6.273], [8.469, 6.76, 12.325], [1.574, 8.473, 6.538], [0.241, 3.421, 5.53], [9.214, 2.897, 5.847], [9.268, 2.4, 12.043], [8.537, 1.519, 5.188], [8.112, 7.9, 5.854], [5.745, 7.101, 8.612], [7.882, 7.853, 7.475], [10.353, 6.924, 7.723], [10.545, 3.18, 10.001], [9.409, 0.357, 14.218], [0.157, 7.272, 9.292], [8.92, 8.217, 11.708], [7.256, 6.009, 11.537], [0.446, 5.866, 10.027], [7.291, 6.694, 8.464], [4.309, 4.074, 6.76], [5.033, 0.919, 8.98], [10.236, 9.511, 14.076], [3.362, 9.729, 8.27], [4.557, 2.524, 7.073], [8.149, 4.062, 5.463], [8.451, 0.153, 7.336], [8.473, 1.536, 8.205], [9.624, 8.1, 10.22], [4.28, 10.149, 9.561], [7.405, 5.312, 7.616], [1.458, 8.304, 9.279], [3.285, 7.091, 7.836], [7.002, 2.208, 8.274], [9.685, 7.836, 5.42], [6.812, 10.028, 15.977], [10.033, 1.838, 10.736], [7.687, 6.299, 9.981], [3.681, 5.264, 12.497], [0.642, 0.871, 11.416], [2.097, 6.882, 16.252], [4.795, 1.807, 12.796], [9.072, 1.131, 9.648], [4.027, 2.698, 11.684], [4.376, 4.826, 8.195], [2.962, 3.903, 11.864], [5.857, 6.819, 12.032], [1.322, 9.974, 13.86], [0.974, 4.389, 9.565], [0.984, 4.418, 7.951], [3.345, 0.028, 10.799], [6.222, 1.272, 12.269], [9.368, 2.627, 7.445], [3.039, 6.502, 17.611], [7.318, 6.586, 5.29], [1.026, 5.926, 5.694], [5.529, 4.662, 5.835], [1.507, 6.585, 19.194], [4.084, 6.607, 21.401], [6.572, 1.36, 23.16], [4.084, 10.106, 21.403], [6.998, 3.031, 19.136], [6.614, 6.607, 21.203], [1.367, 6.603, 21.224], [2.747, 8.347, 19.292], [6.571, 4.858, 23.158], [3.772, 1.353, 23.221], [5.432, 1.189, 19.524], [9.011, 8.355, 23.224], [1.326, 4.853, 23.18], [6.571, 8.363, 23.153], [9.341, 3.1, 21.409], [0.748, 7.12, 17.228], [6.869, 9.985, 19.087], [5.968, 2.783, 15.842], [5.439, 8.513, 19.517], [10.734, 4.968, 19.56], [7.882, 2.537, 17.021], [6.613, 10.114, 21.199], [2.623, 6.604, 22.804], [1.911, 5.595, 15.374], [8.958, 4.2, 16.413], [9.474, 1.26, 17.766], [10.459, 1.352, 21.704], [9.525, 8.293, 17.215], [7.864, 10.105, 22.788], [9.953, 8.497, 15.301], [1.368, 10.105, 21.223], [3.101, 10.21, 17.641], [10.429, 3.061, 17.534], [2.623, 3.102, 22.803], [4.239, 1.688, 16.086], [10.456, 4.852, 21.706], [8.114, 8.43, 18.824], [7.864, 6.604, 22.79], [2.623, 10.104, 22.804], [9.34, 10.103, 21.407], [10.729, 8.303, 19.549], [8.178, 10.112, 16.935], [6.616, 3.103, 21.201], [1.374, 3.257, 19.068], [2.746, 4.899, 19.462], [5.471, 3.064, 17.837], [7.864, 3.101, 22.79], [3.771, 8.354, 23.22], [5.202, 4.856, 21.684], [3.995, 1.517, 18.085], [4.258, 4.86, 18.031], [1.368, 3.098, 21.222], [4.087, 3.105, 21.405], [4.164, 8.377, 17.883], [1.52, 10.069, 19.114], [2.511, 1.454, 19.39], [5.201, 8.358, 21.682], [5.204, 1.356, 21.684], [9.557, 3.352, 14.778], [1.327, 8.355, 23.181], [9.01, 4.851, 23.222], [7.232, 4.369, 15.26], [10.457, 8.354, 21.706], [5.593, 4.832, 19.572], [8.022, 1.209, 19.202], [10.689, 10.095, 17.561], [1.328, 1.356, 23.181], [9.014, 1.351, 23.222], [5.552, 6.737, 17.519], [9.341, 6.604, 21.412], [3.77, 4.856, 23.219], [4.724, 4.679, 16.009], [2.92, 10.554, 15.234], [2.948, 8.231, 15.913], [5.151, 2.932, 13.966], [0.357, 1.915, 13.629], [6.445, 6.416, 15.567], [1.724, 1.811, 15.31], [1.812, 9.496, 11.689], [6.646, 0.936, 15.224], [8.382, 6.469, 16.756], [4.05, 0.49, 13.418], [8.094, 4.54, 18.624], [7.1, 4.502, 11.969], [2.873, 3.297, 17.61], [7.603, 2.864, 13.138], [5.702, 9.934, 17.299], [5.661, 9.503, 12.147], [10.593, 1.341, 19.509], [7.168, 6.467, 19.022], [6.563, 8.644, 15.184], [2.879, 3.639, 15.106]]}, "notes_on_the_results": {"known_limit": "Where our DFT code holds a lanthanide's 4f shell in the core, it uses pslibrary's PAW files with an added f projector. That projector was set by agreement with VASP, so a repeat in VASP isn't wholly independent. "}, "run_times": ["melt and quench of 2 cells with the learned potential PET-MAD, 64 runs (164 atoms): 2,412 to 5,199 s each on 4 vCPUs (AMD EPYC, Intel Xeon).", "r²SCAN relaxation in our DFT code, 128 runs (164 atoms): 117 to 1,041 s each on 16 vCPUs (AMD EPYC, Intel Xeon).", "HSE06 single point in our DFT code, 4 runs (164 atoms): 493 to 879 s each on 16 vCPUs (AMD EPYC, Intel Xeon)."]}